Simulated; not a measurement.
{"formula": "Y3Zn3Al2", "space_group": "Cmcm", "property": "surface energy and work function", "of": {"face": "(1 0 0)", "termination": "Y3Zn3Al2, with Y3Zn3Al2 at 2.18 Å beneath it as cut"}, "method": {"name": "r²SCAN on a slab", "program": "dft", "known_error": "In our r²SCAN tests on four faces of Fe and Ni, work functions were 0.25 to 1.0 eV too low, and Fe's mean surface energy matched measurement; other magnets' are untested."}, "notes": ["The slab was started in the crystal's magnetic order, and no other was tried at the face.", "The surface stress is rough: in our test on one face of a metal, it went from 0.8 to 1.9 N/m with the mesh and the thickness.", "The cut breaks 18.0 Y–Zn (3.07 to 3.21 Å), 10.3 Y–Al (3.13 to 3.24 Å), 5.1 Y–Y (3.75 Å) and 5.1 Zn–Al (2.56 Å) bonds per nm², for the two new faces together.", "The slab is bare and stoichiometric. A learned potential (PET-OMat) chose its cut and starting positions, from which r²SCAN relaxed it. A reconstruction may have been missed, and no other thickness was tried."], "caution": "The crystal's structure or ground state is in some doubt; see the notes after the results.", "values": {"surface_energy_J_per_m2": 1.34, "work_function_eV": 3.71, "tensile_surface_stress_averaged_over_directions_N_per_m": 1.3, "outer_atoms_move_out_from_slab_middle_A": {"Y": -0.05, "Zn": {"least": -0.17, "greatest": 0.03}, "Al": 0.06}}, "structure": {"cell": {"a": 4.353, "b": 10.776, "c": 14.467}, "sites": [["Y", "4c", 0, 0.13, 0.25], ["Y", "8f", 0, 0.4154, 0.1119], ["Zn", "4c", 0, 0.8371, 0.25], ["Zn", "8f", 0, 0.1099, 0.0367], ["Al", "8f", 0, 0.2917, 0.5943]], "relaxed_in": "r²SCAN", "starting_structure": "a calculated one from the Alexandria database", "slab": {"atoms": 80, "thickness_A": 10.9, "surface_cell": {"a": 10.78, "b": 14.47, "gamma": 90.0}}}, "ground_state": {"method": "r²SCAN", "program": "dft", "energy_above_hull_meV_per_atom": 11, "magnetic_order": "ferromagnetic", "kind_of_order_is_decided_in_this_method": false}, "notes_on_the_results": {"notes": ["The remaining notes are on the crystal's structure and ground state.", "The magnetic order is undecided, since a rougher run with opposed spins, which are slight within the atomic spheres, ended near or below parallel spins and wasn't followed up. DFT often gives a metal weak moments that the real one lacks, so this one's may not be real."]}, "run_times": {"this_property": ["The learned potential PET-OMat, first guess at the structure, which DFT may not use (16 atoms): 9 s on 4 vCPUs (AMD EPYC).", "The learned potential PET-OMat, screening and relaxations of candidate slabs, 3 runs (at most 96 atoms): from 56 s (1 face) to 5.4 min (14 faces) on 16 vCPUs (AMD EPYC), summing to 7.4 min.", "r²SCAN relaxation in a fixed cell, 3 runs (spin-polarised, cell with vacuum): from 50 s (16 atoms, 81 k-points, 4 steps) to 3.3 min (80 atoms, 12 k-points, 5 steps) on 16 vCPUs (AMD EPYC), summing to 5.5 min.", "r²SCAN single point, 6 runs (spin-polarised): from 62 s (16 atoms, 676 k-points) to 6.0 min (80 atoms, 24 k-points, cell with vacuum) on 16 vCPUs, summing to 12 min.", "Together these used 6.7 vCPU-hours.", "These runs were for 3 cuts of its faces together."]}}